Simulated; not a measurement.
{"formula": "RbLiCaBr4", "space_group": "P2_1/m", "property": "band gap", "method": {"name": "HSE06, without phonons or spin–orbit coupling, but for the values that name the coupling", "program": "dft"}, "structure": {"cell": {"a": 6.848, "b": 7.204, "c": 9.165, "beta": 109.73}, "sites": [["Rb", "2e", 0.2628, 0.25, 0.4459], ["Li", "2e", 0.7281, 0.25, 0.822], ["Ca", "2e", 0.2774, 0.25, 0.9462], ["Br", "2e", 0.9266, 0.25, 0.6476], ["Br", "2e", 0.9621, 0.25, 0.0855], ["Br", "4f", 0.4774, 0.5062, 0.7885]], "relaxed_in": "r²SCAN+rVV10", "starting_structure": "a calculated one from the Alexandria database"}, "values": {"band_gap_eV": 5.37, "gap_type": "direct", "valence_top_at": "Γ", "conduction_bottom_at": "Γ", "least_direct_gap_eV": 5.37, "band_gap_with_spin_orbit_eV": 5.29}, "ground_state": {"method": "r²SCAN+rVV10", "program": "dft", "energy_above_hull_meV_per_atom": 51, "band_gap_eV": 4.8, "magnetic_order": "none"}, "notes_on_the_results": {"notes": ["The gap with spin–orbit coupling is HSE06's, less the 0.08 eV that the coupling takes from the gap in r²SCAN on this structure."], "on_the_method": {"known_error": "In our tests on ten ionic halides to which it gave 4 to 6 eV, HSE06 was 1.1 to 2.6 eV narrower than the measured band gap."}}, "run_times": {"this_property": ["HSE06 single point with band energies (14 atoms, 18 k-points, bands at 4 k-points): 19 s on 16 vCPUs (Intel Xeon).", "r²SCAN single point (14 atoms, 24 k-points): 10 s on 4 vCPUs (Intel Xeon).", "r²SCAN single point (14 atoms, 96 k-points): 11 s on 16 vCPUs (Intel Xeon).", "r²SCAN single point with band energies (14 atoms, 24 k-points, bands at 75 k-points): 10 s on 16 vCPUs (Intel Xeon).", "r²SCAN single point with band energies (14 atoms, 24 k-points, bands at 5 k-points): 11 s on 4 vCPUs (Intel Xeon).", "r²SCAN+SOC single point with band energies (14 atoms, 24 k-points, with a search for the band edges over many further k-points): 25 s on 16 vCPUs (Intel Xeon).", "Together these used 19 vCPU-minutes.", "Of these, the runs added for a study of the band edges with spin–orbit coupling (methods run: r²SCAN, r²SCAN+SOC) used 14 vCPU-minutes.", "A calculation may also rest on runs that weren't added for it."]}}